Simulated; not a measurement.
{"formula": "Ba2PdH4", "space_group": "Pnma", "property": "vacancy", "of": {"defect": "H vacancy", "site": ["H", "8d", 0.1787, 0.5048, 0.6561], "charge": 0}, "method": {"name": "r²SCAN supercell, relaxed in a fixed cell", "program": "dft", "known_error": "In 25 pure metals the vacancy's energy was 0.3 eV from the measured one on average and up to 1.1 eV off, and five vacancies other than O's in compounds with a gap were 0.2 to 1.1 eV too low; no alloy or metallic compound was checked, and of magnetic compounds only two oxides, whose O vacancies were 0.3 and 0.9 eV too high."}, "notes": ["It is in a supercell of 112 atoms that repeats every 13.0 Å.", "In the compound the chemical potential of H is at most its element's, and wherever it is lower, the vacancy costs less by as much.", "Only the neutral defect was calculated, though in a crystal with a gap a charged one may cost less.", "An element's sites are numbered in the order in which the structure lists them.", "The remaining notes are on the crystal's structure and ground state.", "The gap in r²SCAN is typically 20 to 30% too narrow, by our tests."], "structure": {"cell": {"a": 8.052, "b": 5.775, "c": 10.183}, "sites": [["Ba", "4c", 0.0131, 0.25, 0.1668], ["Ba", "4c", 0.3539, 0.25, 0.9034], ["Pd", "4c", 0.259, 0.25, 0.5804], ["H", "4c", 0.1715, 0.25, 0.4196], ["H", "4c", 0.4764, 0.25, 0.6112], ["H", "8d", 0.1787, 0.5048, 0.6561]], "relaxed_in": "r²SCAN", "starting_structure": "a calculated one from the Materials Project"}, "values": {"formation_energy_with_its_atom_put_in_its_element_eV": 1.09, "the_same_with_no_atom_moved_eV": 1.14, "element_as": "H₂ molecules", "change_of_net_moment_muB": 1.0}, "ground_state": {"method": "r²SCAN", "program": "dft", "energy_above_hull_meV_per_atom": 0, "magnetic_order": "none"}, "notes_on_the_results": {"notes": ["Of the sites that DFT relaxed, the cheapest is H3.", "Relaxing moves the nearest atom, Pd, by 0.11 Å outwards.", "The crystal's gap in r²SCAN is 1.87 eV, and the vacancy leaves 1.0 electrons in it, about 0.8 eV above the valence band, and 1.0 empty states in it, about 1.5 eV above the valence band.", "A learned potential (PET-OMat) gave DFT its first guesses, and found no other low minimum by pushing the atoms around this vacancy. Also relaxed: H2, 0.02 eV higher (its largest move is Pd's 0.19 Å and its highest filled level lies about 0.8 eV above the valence band); H1, 0.07 eV higher (its largest move is Pd's 0.17 Å and its highest filled level lies about 0.7 eV above the valence band)."]}, "run_times": {"this_property": ["The learned potential PET-OMat, relaxations of a supercell with a vacancy (111 atoms, 3 defect positions): 51 s on 16 vCPUs (AMD EPYC).", "r²SCAN relaxation in a fixed cell, 7 runs (4 k-points): from 34 s to 2.1 min (both of those: 111 atoms, spin-polarised, 4 steps) on 16 vCPUs, summing to 7.1 min.", "r²SCAN single point, 12 runs (111 atoms, spin-polarised): from 24 s (4 k-points) to 4.6 min (16 k-points) on 16 vCPUs, summing to 20 min.", "r²SCAN single point, 2 runs (28 atoms): 20 s (16 k-points) and 24 s (64 k-points) on 4 vCPUs (Intel Xeon).", "Together these used 7.4 vCPU-hours.", "Its runs, timed or not, include those on the perfect crystal, but not any shared ones behind its element's energy."]}}